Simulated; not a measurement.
{"formula": "La2Sc2Sb2P", "space_group": "I4/mmm", "property": "optical response and colour of a metal", "method": {"name": "r²SCAN+rVV10", "program": "dft", "known_error": "In our tests on 21 metals, its reflectance near 633 nm missed the measured one by 4 percentage points in the median, but by 19 to 28 in copper, TiN and AuAl₂, and in an earlier test by 38 in VN."}, "notes": ["The spectrum is that of independent particles, without local fields or spin–orbit coupling. The free electrons' damping isn't calculated, but taken as 0.1 eV. The transitions between bands are smeared by 0.1 eV, and their lifetimes, which would smooth peaks and dips, are left out.", "A reflectance is a flat surface's at normal incidence, and the colour is that of its mirror reflection in daylight. They and ε are means over polarisations. The film is free-standing and has that mean ε, and the sunlight is AM1.5G. The sphere is far smaller than the wavelength, and a value for a range is a mean over photon energy. The dip is the lowest clear local minimum from 390 to 750 nm, and its place is only rough.", "r²SCAN+rVV10 misplaces the f levels of La, so the transitions from or to them are unreliable.", "The lowest plasmon is taken as the first energy at which ε₁ rises through zero with an ε₂ under 2, or under 5 if that zero is sharp. The strongest peak of energy loss can lie far higher. Over 8 eV ε₁ often grazes zero, so the plasmon can be many eV wide, and another zero could have counted. Its energy hasn't been tested against measurement."], "values": {"unscreened_plasma_energy_of_free_electrons_eV": 2.82, "least_unscreened_plasma_energy_over_polarisations_eV": 2.4, "polarisation_of_plasmon_and_onset": "across c", "lowest_plasmon_eV": 13.94, "interband_onset_eV": null, "reflectance_percent": {"450 nm": 35, "550 nm": 36, "633 nm": 33, "650 nm": 32}, "permittivity_at_633_nm": {"ε1": 6.4, "ε2": 8.3}, "dip_in_reflectance": {"wavelength_nm": 660, "reflectance_percent": 32}, "interband_ε2": {"0.5 eV": 38, "0.75 eV": 18, "1 eV": 12, "1.25 eV": 12, "1.5 eV": 9.9, "2 eV": 8.5, "3 eV": 11, "5 eV": 9.5}, "colour_CIELAB": {"L*": 66, "a*": -1, "b*": 0, "C*": 1}, "sunlight_absorbed_by_an_opaque_piece_percent": 58, "daylight_through_a_10_nm_film_percent": 41, "width_of_hyperbolic_range_eV": 0.0, "absorption_of_a_small_sphere_in_water_um2_per_um3": {"400 to 700 nm": 13, "700 to 1350 nm": 10}, "mean_interband_ε2_from_800_to_2500_nm": 16}, "structure": {"cell": {"a": 4.827, "c": 16.577}, "sites": [["La", "4e", 0, 0, 0.1711], ["Sc", "4c", 0, 0.5, 0], ["Sb", "4e", 0, 0, 0.3717], ["P", "2a", 0, 0, 0]], "relaxed_in": "r²SCAN+rVV10", "starting_structure": "a calculated one from the Alexandria database"}, "ground_state": {"method": "r²SCAN+rVV10", "program": "dft", "energy_above_hull_meV_per_atom": 109, "magnetic_order": "none"}, "notes_on_the_results": {"notes": ["The free electrons' plasma energy is 2.82 eV (3.0 across c and 2.4 along c). The plasmon is given for light polarised across c, where the crystal conducts best. That polarisation's ε₁ first rises through zero at 1.21 eV, but with an ε₂ of 13 that is too damped to count as a plasmon. The lowest zero that is sharp, or has little loss, is the plasmon at 13.94 eV.", "Up to 8 eV, the mean ε₂ of the transitions between bands has a local peak of 13 at 3.3 eV. For light polarised across c, the ε₂ of the transitions between bands is already over 1 at 0.3 eV, the lowest energy that is looked at, so no onset is given. A clear window, in which it stays under 1 just above the plasmon, is looked for only where the plasmon lies under 5 eV.", "Between 0.5 and 5 eV, a small sphere of it in water absorbs with its most prominent peak at 1.68 eV, where its cross-section for each volume is 13 μm² per μm³ and ε is 2.1 + 8.8i for the polarisation that absorbs most. By 5 eV that cross-section has risen further, to 55. The sphere's plasmon needs ε₁ near −3.5 and a small ε₂.", "From 4.12 eV to 4.38 eV, ε₁ is negative for one polarisation and positive for another, and that is the widest of several such stretches. But to count as hyperbolic it has to be larger in size than ε₂ in both, and no such range is 0.05 eV wide. Within that stretch it comes nearest at 4.17 eV, where ε is 1.2 + 11i across c and −1.5 + 14i along c."]}, "run_times": {"this_property": ["r²SCAN+rVV10 single point with independent-particle optics (7 atoms, 392 k-points, 196-point k-mesh for the optics, 131 bands, k·p interpolation between the k-points): 74 s on 4 vCPUs (AMD EPYC)."]}}